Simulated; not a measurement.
{"formula": "Sc3Sn", "space_group": "I4/mmm", "property": "magnetic ground state among collinear orders", "method": {"name": "r²SCAN", "program": "dft", "known_error": "On metals with no moment on V to Ni or in an f shell in our tests, it told rightly whether a magnet has a net moment or is an antiferromagnet in 4 of 7, gave moments to 7 of 18 that have no magnetic order, and made weak magnets' moments several times too large. Its competing phases and elements may have used any of our builds. Put on one zero, their energies agreed within 0.13 meV per atom in nine of ten, but about one magnetic run in fifty ended in another state."}, "notes": ["The moments are spins alone, and a site's is that within a sphere whose radius is about 0.4 of its atom's shortest bond.", "A label such as Sc1 counts that element's sites, in the structure's order.", "The values with spin–orbit coupling rest on a further run, with no atom moved and the spins started along c. All the others leave it out.", "The polarisation is averaged over about 0.1 eV."], "caution": "Some of these results are doubtful; see the notes after them.", "values": {"magnetic_order": "ferromagnetic", "kind_of_order_is_decided_in_this_method": false, "net_moment_μB_per_formula_unit": 0.94, "magnetisation_T": 0.12, "site_moments_μB": {"Sc1": 0.16, "Sc2": 0.25, "Sn": -0.03}, "spin_polarisation_at_fermi_level_percent": 71, "with_spin_orbit": {"sizes_of_spin_moments_μB": {"Sc": 0.22}, "net_spin_moment_μB_per_formula_unit": 0.93}, "without_it_on_the_same_k_points": {"sizes_of_spin_moments_μB": {"Sc": 0.22}, "net_spin_moment_μB_per_formula_unit": 0.93}, "list_of_orders": [{"order": "parallel spins", "energy_meV_per_magnetic_atom": 0}, {"order": "spins opposed in half of the Sc1–Sc2 pairs at 3.27 Å and all of the Sc1–Sc1 pairs at 5.78 Å", "energy_meV_per_magnetic_atom": 4.1}, {"order": "spins opposed in all of the Sc1–Sc1 pairs at 5.78 Å (0.3 μB on only 1/3 of the Sc)", "energy_meV_per_magnetic_atom": 5.7}]}, "structure": {"cell": {"a": 4.331, "c": 9.803}, "sites": [["Sc", "2a", 0, 0, 0], ["Sc", "4d", 0, 0.5, 0.25], ["Sn", "2b", 0, 0, 0.5]], "relaxed_in": "r²SCAN", "starting_structure": "a calculated one from the Alexandria database"}, "ground_state": {"method": "r²SCAN", "program": "dft", "energy_above_hull_meV_per_atom": 55}, "notes_on_the_results": {"notes": ["By their coarse meshes of k-points, the list's energies can be several meV off.", "The crystal lies 55 meV per atom above another structure of this formula, one from the Materials Project in space group P6_3/mmc.", "The magnetic order is undecided, since the lowest states are too close to rank with confidence. One of them has opposed spins and no net moment, and the values are for another. DFT often gives a metal weak moments that the real one lacks, so this one's may not be real.", "No state is clearly lower than this one, of those found from ten collinear starts. The list's distances and energies, per Sc, are from rougher runs with fewer k-points, on the structure relaxed from parallel spins. With the two compared states relaxed and with the full k-points, the best other state lies 3.9 meV per Sc higher. The list leaves out the state without moments, which lies at +9.0. One rougher run, whose opposed spins are slight within the atomic spheres, ended 2.9 meV per Sc above parallel spins, and isn't counted among the other states."]}}